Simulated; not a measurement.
{"formula": "Ta2Al5Ge5", "space_group": "Cmcm", "property": "electric field gradients and quadrupole couplings", "method": {"name": "r²SCAN", "program": "dft", "known_error": "In our tests on 74 crystals, 83 quadrupole couplings of various elements lay typically 10% from the measured ones, and within 25% four times in five, though small ones can be far off."}, "notes": ["The gradients are for atoms at rest. Vzz is the tensor's principal value of largest size. A coupling is the size of eQVzz/h, for the isotope's tabulated quadrupole moment Q (Stone, IAEA, INDC(NDS)-0833, 2021). A site's number counts its element's sites in the structure's order.", "Spin–orbit coupling is left out, which can move the gradients at and beside Ta. In our tests it moved some heavy elements' by next to nothing, and Bi's in Bi₂Se₃ by over half."], "caution": "Some of these results are doubtful; see the notes after them.", "values": {"sites": {"Ta": {"Vzz_1e21_V_per_m2": -27.3, "asymmetry": 0.36, "isotope": "181Ta", "quadrupole_coupling_size_MHz": 2091, "highest_NQR_line_MHz": 442}, "Al1": {"Vzz_1e21_V_per_m2": -4.55, "asymmetry": 0.69, "Vzz_axis": "along b", "isotope": "27Al", "quadrupole_coupling_size_MHz": 16.1, "highest_NQR_line_MHz": 4.49}, "Al2": {"Vzz_1e21_V_per_m2": -3.55, "asymmetry": 0.27, "Vzz_axis": "towards a neighbouring Ge", "isotope": "27Al", "quadrupole_coupling_size_MHz": 12.6, "highest_NQR_line_MHz": 3.72}, "Al3": {"Vzz_1e21_V_per_m2": -2.16, "asymmetry": 0.04, "Vzz_axis": "at 29° to its shortest bond (to Ge)", "isotope": "27Al", "quadrupole_coupling_size_MHz": 7.65, "highest_NQR_line_MHz": 2.29}, "Ge1": {"Vzz_1e21_V_per_m2": 12.6, "asymmetry": 0.77, "isotope": "73Ge", "quadrupole_coupling_size_MHz": 59.9, "highest_NQR_line_MHz": 9.48}, "Ge2": {"Vzz_1e21_V_per_m2": 2.9, "asymmetry": 0.89, "isotope": "73Ge", "quadrupole_coupling_size_MHz": 13.7, "highest_NQR_line_MHz": 2.13}, "Ge3": {"Vzz_1e21_V_per_m2": 10.8, "asymmetry": 0.55, "isotope": "73Ge", "quadrupole_coupling_size_MHz": 51.2, "highest_NQR_line_MHz": 8.32}}}, "structure": {"cell": {"a": 5.569, "b": 13.194, "c": 11.547}, "sites": [["Ta", "8g", 0.2484, 0.1085, 0.25], ["Al", "4c", 0, 0.2907, 0.25], ["Al", "8f", 0, 0.0448, 0.6275], ["Al", "8f", 0, 0.3333, 0.5431], ["Ge", "4c", 0, 0.7821, 0.25], ["Ge", "8f", 0, 0.1571, 0.0508], ["Ge", "8f", 0, 0.462, 0.1321]], "relaxed_in": "r²SCAN", "starting_structure": "a guess, made by putting other elements into another crystal's structure, and relaxing or resizing it with learned potentials"}, "ground_state": {"method": "r²SCAN", "program": "dft", "energy_above_hull_meV_per_atom": 99, "magnetic_order": "none"}, "notes_on_the_results": {"notes": ["By Löwdin's projections, Al1's p orbital along the axis of Vzz holds 0.75 electrons, and the two across it 0.54 each on average; Al2's p orbital along the axis of Vzz holds 0.77 electrons, and the two across it 0.58 each on average; Al3's p orbital along the axis of Vzz holds 0.70 electrons, and the two across it 0.59 each on average. These counts move charge from anions to cations, so they compare only between sites with like neighbours, and to about 0.03 electron. In our tests such counts followed large changes of a gradient, but not always those of about 10%.", "At Ta, Ge1, Ge2 and Ge3, a coarser mesh of k-points may change the gradient by up to a quarter, or by 0.04 × 10²¹ V/m² where it is small.", "Where the asymmetry is near 1, Vzz's sign and axis say little."]}, "run_times": {"this_property": ["r²SCAN single point with electric field gradients, 2 runs (24 atoms): 17 s (240 k-points) and 32 s (480 k-points) on 16 vCPUs (Intel Xeon).", "r²SCAN single point (24 atoms, 240 k-points): 31 s on 16 vCPUs (Intel Xeon).", "Together these used 21 vCPU-minutes."]}}